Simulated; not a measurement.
{"formula": "Li2AcReN4", "space_group": "Pmn2_1", "property": "refractive index and optical absorption", "method": {"name": "r²SCAN by independent particles, moved to HSE06's gap, without excitons, local fields, phonons or spin–orbit coupling", "program": "dft", "known_error": "In our tests on 54 crystals with direct gaps over 1.2 eV, it missed the refractive index measured below the gap by 3% on average, while Abbe numbers were about a quarter too high, and absorption near the edge was often only half the measured."}, "notes": ["If p, d or f levels of Re form a band edge, spin–orbit coupling mixes them, which can brighten a weak or forbidden transition, though not one that parity forbids.", "The onsets share the error of HSE06's gap. In our tests on 150 semiconductors to which it gave 1 to 4 eV, HSE06 missed the measured gap by 0.3 eV on average, and was up to about 1 eV too narrow in ionic ones.", "Coordinates of k are in the reciprocal axes of the conventional cell.", "The remaining notes are on the crystal's structure and ground state.", "The gap in r²SCAN is typically 20 to 30% too narrow, by our tests."], "structure": {"cell": {"a": 7.808, "b": 5.278, "c": 5.324}, "sites": [["Li", "4b", 0.2438, 0.2024, 0], ["Ac", "2a", 0, 0.2336, 0.497], ["Re", "2a", 0, 0.7059, 0.0062], ["N", "2a", 0, 0.3632, 0.9696], ["N", "2a", 0, 0.7485, 0.3448], ["N", "4b", 0.1887, 0.8445, 0.8638]], "relaxed_in": "r²SCAN", "starting_structure": "a calculated one from the Alexandria database"}, "values": {"refractive_index_at_long_wavelengths": 2.45, "electronic_permittivity": 5.99, "refractive_index_at_589_nm": 2.58, "refractive_index_at_589_nm_by_polarisation": {"along a": 2.62, "along b": 2.54, "along c": 2.57}, "birefringence_at_long_wavelengths": 0.061, "birefringence_at_589_nm": 0.079, "abbe_number": 15, "onset_of_direct_absorption_at_1_per_μm_eV": 3.61, "onset_above_band_gap_eV": 0.1, "onset_of_direct_absorption_at_10_per_μm_eV": 3.77, "direct_absorption_at_589_nm_per_μm": 0, "efficiency_of_an_ideal_solar_cell_0.5_μm_thick_by_direct_absorption_percent": 0.8}, "ground_state": {"method": "r²SCAN", "program": "dft", "energy_above_hull_meV_per_atom": 0, "magnetic_order": "none"}, "notes_on_the_results": {"notes": ["Every transition is moved up by 0.69 eV, which makes the least direct gap 3.60 eV, as in HSE06. The band gap in HSE06 is 3.51 eV, and without phonons nothing is absorbed between the two.", "The transition across r²SCAN's least direct gap, at a point near k = (0, 0.5, 0.33), is weak: its Kane energy 2|p|²/m is 0.37 eV, as a mean over polarisations (0.00 along a, 1.1 along b and 0.00 along c). The first transition at that point whose mean Kane energy is 1 eV or more lies 0.17 eV higher.", "The polarisations' onsets lie close together: their spread, from where one reaches 1 per μm to where all do, is 0.06 eV.", "Up to 11 eV, the mean ε₂, smoothed by 0.1 eV, has peaks of 8.0 at 4.4 eV, 6.7 at 5.6 eV, 6.9 at 6.5 eV and 8.9 at 8.1 eV."]}, "run_times": {"this_property": ["HSE06 single point with band energies (16 atoms, 54 k-points, bands at 8 k-points): 33 s on 16 vCPUs (AMD EPYC).", "r²SCAN single point with independent-particle optics, 2 runs (16 atoms, 72 k-points): 43 s (1 k-point for the optics, 60 empty bands) and 8.5 min (82 empty bands, k·p interpolation between the k-points) on 4 vCPUs (Intel Xeon).", "Together these used 46 vCPU-minutes."]}}